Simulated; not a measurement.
{"formula": "CaFe4As12", "space_group": "Im-3", "property": "magnetic ground state among collinear orders", "method": {"name": "r²SCAN", "program": "dft", "known_error": "On metals of V to Ni other than oxides and halides in our tests, it told rightly whether a magnet has a net moment or is an antiferromagnet in 82 of 96, made strong magnets' net moments 14% too large on average, and gave moments to 13 of 22 that have no magnetic order. Its competing phases and elements may have used any of our builds. Put on one zero, their energies agreed within 0.13 meV per atom in nine of ten, but about one magnetic run in fifty ended in another state."}, "notes": ["The moments are spins alone, and a site's is that within a sphere whose radius is about 0.4 of its atom's shortest bond.", "r²SCAN puts the magnetic metals Cr, Fe and Co too low in energy beside many of their compounds, so one that has been made can seem unstable, most of all where that element is among its competing phases.", "Plain r²SCAN's moments in the antiferromagnetic metals that we tested were about right where the measured ones are large, but 1 to 2 μB too high where those are about 2 μB or less. Plain r²SCAN also gives moments, small or large, to many metals that have no magnetic order."], "caution": "Some of these results are doubtful; see the notes after them.", "structure": {"cell": {"a": 8.314}, "sites": [["Ca", "2a", 0, 0, 0], ["Fe", "8c", 0.25, 0.25, 0.25], ["As", "24g", 0, 0.1531, 0.3439]], "relaxed_in": "r²SCAN", "starting_structure": "a calculated one from the Alexandria database"}, "values": {"magnetic_order": "antiferromagnetic", "kind_of_order_is_decided_in_this_method": true, "net_moment_μB_per_formula_unit": 0.0, "site_moments_μB": {"Fe": [0.89, -0.89]}, "list_of_orders": [{"order": "the ground state's order (spins opposed in all of the Fe–Fe pairs at 4.15 Å and none at 5.87 Å)", "energy_meV_per_magnetic_atom": -2.5}, {"order": "parallel spins (0.7 μB on Fe)", "energy_meV_per_magnetic_atom": -0.1}, {"order": "spins opposed in 1/6 of the Fe–Fe pairs at 4.15 Å and 1/3 at 5.87 Å", "energy_meV_per_magnetic_atom": 11.5}, {"order": "spins opposed in 2/3 of the Fe–Fe pairs at 4.15 Å and 2/3 at 5.87 Å", "energy_meV_per_magnetic_atom": 12.5}]}, "ground_state": {"method": "r²SCAN", "program": "dft", "energy_above_hull_meV_per_atom": 3}, "notes_on_the_results": {"notes": ["By their coarse meshes of k-points, the list's energies can be several meV off.", "Spins are opposed in all of the Fe–Fe pairs at 4.16 Å and in none at 5.88 Å. The spins form alternating (111) layers, 2.4 Å apart.", "This is the lowest state found from 12 collinear starts. The list's distances and energies, per Fe, are from rougher runs with fewer k-points, on the structure relaxed from parallel spins. With the full k-points, and relaxed only where that promised a gain, this state lies 4.6 meV per Fe below parallel spins. The list leaves out further states, from +13.9 up."]}}